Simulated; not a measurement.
{"formula": "La6SeS5", "space_group": "C2/m", "property": "orbital make-up of the electronic states", "method": {"name": "r²SCAN+rVV10, with Löwdin's projections of the states", "program": "our DFT code", "known_error": "In our tests on 61 crystals, our DFT code and VASP agreed within 0.05 eV on a centre and 1 point on a share nine times in ten, but another choice of orbitals often changes a share by 10 to 60% of itself, and typically moves a centre by 0.1 eV, or by 0.3 for an early metal's d and 0.7 for a metal's p."}, "notes": ["Our DFT code projects the states on free atoms' orbitals, made orthogonal by Löwdin's method, and our own script averages over energy, so counts and shares are approximate.", "A shell's centre is the mean energy of the middle 80% of its filled states, over all its element's atoms, and its marks are the means around their 10% and 90% points. Its count includes its share of the bonds, so a formally empty shell has one too.", "Energies are from the Fermi level, and states are counted down to −12 eV, or −17 for La 5d, Se 4p and S 3p. A shell may have gaps between its marks, so its centre is a mean and needn't be a level. Weight in a distant band can pull a mark far out, and the centre too.", "Densities of states are of both spins, and are converged to about 5%, except beside narrow peaks and in dips. Those at the Fermi level are averaged over about 0.1 eV, so beside a steep edge they take in its tail.", "The rest of the states lies in shells that aren't named, such as most elements' outer s, or in no orbital, as between the atoms. Most metals' empty p shells aren't projected on, so their neighbours' counts and shares take in part of that weight.", "The d shell of La is wide enough to take in part of the neighbours' states, so its weight in the filled states and at the Fermi level can be too high.", "The f shell of La is empty in the free atom, so its count is mixed in from other states, and its weight in the filled states and at the Fermi level depends much on the projection.", "These states are calculated without spin–orbit coupling, which would split Se 4p."], "values": {"filled_shells": {"La 5d": {"electrons_per_atom": 2.1, "centre_eV": null, "lower_mark_eV": null, "upper_mark_eV": -0.3}, "La 4f": {"electrons_per_atom": 0.2, "centre_eV": -2.43, "lower_mark_eV": -4.9, "upper_mark_eV": -0.1}, "Se 4p": {"electrons_per_atom": 4.4, "centre_eV": -4.37, "lower_mark_eV": -5.4, "upper_mark_eV": -3.8}, "S 3p": {"electrons_per_atom": 4.5, "centre_eV": -4.66, "lower_mark_eV": -5.5, "upper_mark_eV": -4.0}}, "states_at_the_fermi_level_per_eV_per_atom": 0.58, "mean_states_per_eV_per_atom_in_ranges_from_the_fermi_level": {"−1.5 to 0 eV": 0.31, "−0.3 to 0 eV": 0.48, "0 to 0.3 eV": 0.59, "0 to 1.5 eV": 0.9}, "shares_at_the_fermi_level_percent": {"La 5d": 71, "La 4f": 18, "S 3p": 5, "Se 4p": 1, "the rest": 6}, "states_at_the_fermi_level_per_eV_per_atom_of_its_element": {"La 5d": 0.82, "La 4f": 0.2, "Se 4p": 0.07, "S 3p": 0.064}}, "structure": {"cell": {"a": 7.23, "b": 12.52, "c": 7.232, "beta": 109.51}, "sites": [["La", "4i", 0.2549, 0, 0.7437], ["La", "8j", 0.2439, 0.3298, 0.7425], ["Se", "2a", 0, 0, 0], ["S", "2d", 0, 0.5, 0.5], ["S", "4g", 0, 0.3331, 0], ["S", "4h", 0, 0.1637, 0.5]], "relaxed_in": "r²SCAN+rVV10", "starting_structure": "a calculated one from the Alexandria database"}, "ground_state": {"method": "r²SCAN+rVV10", "program": "our DFT code", "energy_above_hull_meV_per_atom": 4, "magnetic_order": "none"}, "notes_on_the_results": {"notes": ["Part of La 5d lies far down, among the s bands, which pull its lower mark down to −9.6 eV, and can pull its centre too, which comes out at −3.40 eV, so neither is given as a value.", "Within 1.5 eV of the Fermi level the density of states, per eV and atom and averaged over about 0.1 eV, is highest (2.84) at the upper end of that range. Within 1.5 eV of the Fermi level it is lowest (0.13) at the lower end of that range."]}, "run_times": {"this_property": ["Our DFT code, r²SCAN+rVV10 single point with density of states (12 atoms, 180 k-points, 1,210-point k-mesh for the density of states): 56 s on 16 vCPUs (AMD EPYC)."]}}